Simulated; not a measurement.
{"material": "amorphous Hf₀.₉Be₀.₁O₁.₉ on monolayer MoSe₂", "family": "amorphous insulators on monolayer channels", "design": {"channel": "MoSe2", "host": "Hf", "guest": "Be", "share": 0.1, "nitrogen": 0}, "what": "one periodic stack of amorphous Hf₀.₉Be₀.₁O₁.₉ and monolayer MoSe₂, with two interfaces", "formula": "Be4Hf37Mo12H8O82Se24", "method": "A stack is periodic, with one perfect trigonal prismatic sheet of 12 formula units between the two faces of a film of the insulator. The film was melted and quenched alone by the learned potential PET-MAD, with every mass set to 25 u, and four hydrogens on each face, which extra anions balance (two H₂O in an oxide). Restraints kept it within 21 Å, the anions apart, and each hydrogen on an anion near its face. That potential, with D3's dispersion, laid the sheet on the film and set the stack's height. Then r²SCAN+rVV10 relaxed its atoms for up to about eight steps at Γ, and r²SCAN at one other k-point lined up the sheet and the film's middle by the potentials at their atoms. The insulator's edges are medians over 6 cells of the glass alone, which PET-MAD quenched and r²SCAN relaxed. They are from PBE0 with 1/ε∞ of exact exchange, in one snapshot of PET-MAD's zero-point and 300 K vibrations. The sheet is cut from the 2H crystal, as r²SCAN+rVV10 relaxes that. Its edges are the free sheet's in HSE06, each moved as spin–orbit coupling moves r²SCAN's. The code is our DFT code, but for the crystal, the spin–orbit shifts and the glass's ε∞, which are VASP's.", "check_against_measurements": {"summary": "This method failed its check, against 20 barriers for holes by photoemission on MoS₂ and WS₂ of one or more layers. A change of insulator was 1.31 eV off (root mean square), where 0.5 was allowed and predicting no change gives 1.28. The values were 1.0 eV off, and the worst, one each of TiO₂ and ZnO, 2.5 eV. Three changes of channel on silica were 0.95 eV off, against 0.57. Six conduction edges by internal photoemission were from 0.4 eV too low to 1.4 eV too high. These figures are from before hydrogen was tethered to the anions in the melt. The channel's gap, which the barrier for electrons subtracts, is unchecked, as are the density, the permittivity and the bonds.", "properties": {}}, "caveats": ["The barriers rest on the dipoles of the film's faces, which the potential and the assumed amount of hydrogen set, and the standard errors leave that out. The potential feels no long-range field, and nothing keeps a film unpolarised. So a stack's barriers are for the film's middle, between faces whose own can differ by 2 eV. An insulator that is grown on a sheet may meet it quite differently, and its screening of the sheet's gap isn't included.", "A stack has a gap if r²SCAN gives it over 0.3 eV at its one k-point. The others are averaged in, and the mean is unsound if they are the majority.", "By our own rule, a cell is partly crystallised if its cations' strongest Bragg peak is over half a perfect crystal's. Glassy ones have 0.15 to 0.4 of it, and some lie between.", "The hybrid's gaps of these glasses can miss those of real films by about 2 eV either way. Silica's is 9.9 eV against a measured 8.9 (Afanas'ev and Stesmans, 2000).", "The quick quench leaves defects in some films, such as molecules of water, or silicon with under four anions."], "this_stack": {"electron_barrier_ev": 1.578, "hole_barrier_ev": 2.717, "r2scan_gap_at_one_k_point_ev": 2.0}, "mean_of_all_stacks": {"electron_barrier_ev": 1.829, "hole_barrier_ev": 2.462, "percent_with_a_gap": 100.0}, "partly_crystallised": false, "strongest_bragg_peak_of_the_cations": 0.203, "closest_pair_across_without_hydrogen": {"atoms": "Se–O", "angstrom": 3.04}, "hydrogens_on_no_anion": 0, "oxygens_with_two_or_more_hydrogens": 0, "quench_ps": 14.4, "structure_from_learned_potential": {"lattice_angstrom": [[11.46, 0.0, 0.0], [-5.73, 9.924, 0.0], [0.0, 0.0, 22.997]], "sites_fractional": [["Mo", 0.1505, 0.6316, 0.0622], ["Se", 0.8171, 0.2986, 0.9892], ["Se", 0.8168, 0.2979, 0.1334], ["Mo", 0.3173, 0.9652, 0.0616], ["Se", 0.9826, 0.63, 0.991], ["Se", 0.9825, 0.6318, 0.1338], ["Mo", 0.1505, 0.134, 0.0616], ["Se", 0.8178, 0.7993, 0.9887], ["Se", 0.8167, 0.7989, 0.1322], ["Mo", 0.3177, 0.4661, 0.061], ["Se", 0.9838, 0.1326, 0.9892], ["Se", 0.9829, 0.1323, 0.1334], ["Mo", 0.4841, 0.7993, 0.0614], ["Se", 0.1505, 0.4662, 0.9895], ["Se", 0.1512, 0.4647, 0.1335], ["Mo", 0.4838, 0.2992, 0.061], ["Se", 0.15, 0.9667, 0.9909], ["Se", 0.1495, 0.9648, 0.1323], ["Mo", 0.6504, 0.632, 0.0608], ["Se", 0.3168, 0.2987, 0.9889], ["Se", 0.3183, 0.3007, 0.1328], ["Mo", 0.8165, 0.966, 0.061], ["Se", 0.4845, 0.6333, 0.9895], ["Se", 0.4845, 0.6326, 0.1331], ["Mo", 0.6507, 0.1317, 0.0612], ["Se", 0.3153, 0.7977, 0.9901], ["Se", 0.3178, 0.7993, 0.1339], ["Mo", 0.8156, 0.4638, 0.0618], ["Se", 0.4828, 0.1305, 0.9896], ["Se", 0.4841, 0.133, 0.1332], ["Mo", 0.9826, 0.798, 0.0611], ["Se", 0.6508, 0.465, 0.9888], ["Se", 0.6494, 0.4658, 0.1331], ["Mo", 0.984, 0.2989, 0.0613], ["Se", 0.6498, 0.9651, 0.9888], ["Se", 0.6507, 0.9656, 0.1334], ["O", 0.1828, 0.9718, 0.3976], ["O", 0.2977, 0.3155, 0.7285], ["O", 0.4004, 0.3637, 0.8364], ["O", 0.1745, 0.6622, 0.6778], ["O", 0.506, 0.5029, 0.5655], ["O", 0.7426, 0.6015, 0.5087], ["O", 0.6027, 0.129, 0.7623], ["O", 0.4147, 0.5521, 0.4675], ["Hf", 0.4397, 0.0507, 0.8218], ["Hf", 0.0027, 0.6598, 0.8281], ["Hf", 0.1823, 0.483, 0.6866], ["Hf", 0.5461, 0.2338, 0.7034], ["O", 0.4156, 0.8885, 0.8611], ["Hf", 0.9712, 0.5876, 0.6583], ["O", 0.7177, 0.8142, 0.2654], ["Hf", 0.9899, 0.7293, 0.5011], ["O", 0.3363, 0.2284, 0.367], ["O", 0.9789, 0.8741, 0.5439], ["O", 0.8209, 0.8118, 0.7067], ["O", 0.0724, 0.183, 0.3696], ["Hf", 0.6555, 0.4505, 0.5734], ["Hf", 0.5818, 0.9809, 0.3882], ["O", 0.2903, 0.0665, 0.8585], ["O", 0.409, 0.6123, 0.8478], ["Hf", 0.4121, 0.0974, 0.5766], ["Hf", 0.9639, 0.4268, 0.532], ["O", 0.4029, 0.5006, 0.3371], ["O", 0.2402, 0.0501, 0.5226], ["Hf", 0.3606, 0.7433, 0.8035], ["O", 0.9197, 0.5401, 0.4537], ["O", 0.523, 0.2849, 0.6217], ["Hf", 0.9285, 0.1817, 0.4142], ["O", 0.3808, 0.1427, 0.7552], ["O", 0.9791, 0.6026, 0.5661], ["Hf", 0.2682, 0.8434, 0.3959], ["O", 0.4176, 0.9229, 0.3411], ["Hf", 0.7266, 0.0506, 0.5375], ["O", 0.918, 0.7618, 0.4256], ["O", 0.7016, 0.7549, 0.5946], ["O", 0.8355, 0.9354, 0.8051], ["O", 0.7816, 0.0085, 0.3727], ["O", 0.3084, 0.869, 0.585], ["O", 0.8281, 0.466, 0.3461], ["Hf", 0.7533, 0.8204, 0.3477], ["O", 0.738, 0.1392, 0.4578], ["O", 0.4409, 0.0681, 0.4359], ["O", 0.7524, 0.293, 0.6852], ["Hf", 0.0877, 0.0941, 0.5403], ["O", 0.1619, 0.6502, 0.8062], ["O", 0.2544, 0.0552, 0.6453], ["Hf", 0.1444, 0.082, 0.3344], ["O", 0.0105, 0.3766, 0.4544], ["O", 0.78, 0.5731, 0.6412], ["O", 0.3125, 0.5057, 0.6286], ["O", 0.8983, 0.5373, 0.7415], ["O", 0.4561, 0.7005, 0.5548], ["Be", 0.6855, 0.816, 0.7949], ["O", 0.1957, 0.2594, 0.5946], ["O", 0.8898, 0.2377, 0.565], ["O", 0.4801, 0.7954, 0.6657], ["O", 0.1016, 0.2117, 0.8411], ["O", 0.7032, 0.0386, 0.6241], ["O", 0.6772, 0.8834, 0.4965], ["O", 0.9274, 0.324, 0.352], ["O", 0.7965, 0.0753, 0.7197], ["Hf", 0.7729, 0.3445, 0.7956], ["Hf", 0.8921, 0.8337, 0.6269], ["Hf", 0.5151, 0.659, 0.6366], ["O", 0.6083, 0.2299, 0.8561], ["O", 0.0696, 0.0545, 0.75], ["O", 0.0805, 0.7209, 0.3605], ["O", 0.9662, 0.8976, 0.3327], ["Hf", 0.4497, 0.5084, 0.7795], ["Hf", 0.2628, 0.8757, 0.6702], ["O", 0.0474, 0.272, 0.7019], ["Hf", 0.0245, 0.5138, 0.3883], ["O", 0.5634, 0.0821, 0.537], ["O", 0.8906, 0.2681, 0.8065], ["O", 0.6478, 0.6583, 0.7994], ["Hf", 0.3051, 0.4371, 0.5396], ["O", 0.9487, 0.0973, 0.4904], ["O", 0.1749, 0.7718, 0.479], ["Hf", 0.59, 0.9707, 0.7055], ["O", 0.6936, 0.5858, 0.3347], ["Hf", 0.6204, 0.2268, 0.4623], ["O", 0.9904, 0.0365, 0.6245], ["Hf", 0.1711, 0.1665, 0.6749], ["O", 0.8509, 0.486, 0.855], ["Be", 0.0213, 0.821, 0.374], ["Be", 0.9215, 0.8868, 0.7652], ["O", 0.3216, 0.5688, 0.7478], ["Hf", 0.3159, 0.7423, 0.5258], ["Hf", 0.7497, 0.6125, 0.7379], ["Hf", 0.7533, 0.5682, 0.4158], ["O", 0.6554, 0.6833, 0.4218], ["O", 0.1871, 0.5361, 0.5331], ["O", 0.5605, 0.8017, 0.3566], ["Hf", 0.2628, 0.1902, 0.8078], ["O", 0.3629, 0.8924, 0.7481], ["O", 0.5921, 0.3758, 0.4153], ["O", 0.0054, 0.4328, 0.634], ["O", 0.4719, 0.0447, 0.6584], ["O", 0.0851, 0.7996, 0.8876], ["O", 0.558, 0.564, 0.6994], ["O", 0.4184, 0.82, 0.4478], ["O", 0.2282, 0.6193, 0.385], ["O", 0.507, 0.3327, 0.2607], ["O", 0.6566, 0.1878, 0.3679], ["O", 0.2382, 0.2672, 0.4872], ["O", 0.5737, 0.8458, 0.7744], ["O", 0.7495, 0.3641, 0.5298], ["Be", 0.7853, 0.305, 0.3458], ["Hf", 0.3317, 0.1658, 0.4503], ["Hf", 0.5029, 0.4051, 0.3361], ["O", 0.9254, 0.7566, 0.7845], ["O", 0.2076, 0.1273, 0.2541], ["Hf", 0.6125, 0.6911, 0.5074], ["Hf", 0.8644, 0.2212, 0.6549], ["O", 0.0465, 0.7929, 0.6582], ["O", 0.6344, 0.4031, 0.7548], ["O", 0.4833, 0.2577, 0.5132], ["Hf", 0.9369, 0.1316, 0.7809], ["Hf", 0.4103, 0.6336, 0.3909], ["H", 0.4259, 0.2548, 0.2465], ["H", 0.771, 0.8016, 0.2365], ["H", 0.1691, 0.0776, 0.2188], ["H", 0.8083, 0.5114, 0.3151], ["H", 0.1154, 0.2803, 0.869], ["H", 0.6019, 0.2795, 0.8886], ["H", 0.1567, 0.8916, 0.8808], ["H", 0.4536, 0.6257, 0.8848]]}, "structure_after_r2scan": {"lattice_angstrom": [[11.46, 0.0, 0.0], [-5.73, 9.924, 0.0], [0.0, 0.0, 22.997]], "sites_fractional": [["Mo", 0.1467, 0.5883, 0.0569], ["Se", 0.8138, 0.2549, 0.9836], ["Se", 0.8132, 0.2547, 0.1286], ["Mo", 0.313, 0.921, 0.0571], ["Se", 0.9806, 0.5891, 0.9847], ["Se", 0.9795, 0.5872, 0.1293], ["Mo", 0.147, 0.0898, 0.0575], ["Se", 0.8149, 0.7556, 0.984], ["Se", 0.8121, 0.7543, 0.1287], ["Mo", 0.3137, 0.4218, 0.0561], ["Se", 0.9802, 0.0879, 0.9844], ["Se", 0.9789, 0.0884, 0.1293], ["Mo", 0.48, 0.7557, 0.0564], ["Se", 0.1463, 0.4216, 0.984], ["Se", 0.1469, 0.421, 0.1286], ["Mo", 0.4803, 0.2552, 0.056], ["Se", 0.1461, 0.9232, 0.9862], ["Se", 0.1466, 0.9217, 0.1295], ["Mo", 0.6472, 0.5882, 0.0559], ["Se", 0.3124, 0.2544, 0.9841], ["Se", 0.3158, 0.2577, 0.1285], ["Mo", 0.813, 0.9216, 0.0565], ["Se", 0.4804, 0.5889, 0.9843], ["Se", 0.4806, 0.5886, 0.1284], ["Mo", 0.6471, 0.0882, 0.0561], ["Se", 0.3121, 0.7545, 0.9844], ["Se", 0.3137, 0.7545, 0.1292], ["Mo", 0.8138, 0.4214, 0.0562], ["Se", 0.4786, 0.0862, 0.9846], ["Se", 0.4808, 0.089, 0.1286], ["Mo", 0.9798, 0.7547, 0.0573], ["Se", 0.6477, 0.4218, 0.9836], ["Se", 0.6472, 0.4217, 0.1282], ["Mo", 0.9797, 0.2545, 0.0564], ["Se", 0.647, 0.9215, 0.9836], ["Se", 0.6463, 0.922, 0.1287], ["O", 0.1778, 0.9846, 0.3981], ["O", 0.3117, 0.3255, 0.731], ["O", 0.4082, 0.3658, 0.8384], ["O", 0.1863, 0.6912, 0.6711], ["O", 0.4986, 0.514, 0.5707], ["O", 0.7388, 0.6184, 0.5122], ["O", 0.5948, 0.1255, 0.7656], ["O", 0.411, 0.5703, 0.472], ["Hf", 0.4322, 0.0445, 0.8251], ["Hf", 0.0171, 0.6486, 0.8144], ["Hf", 0.179, 0.5131, 0.7001], ["Hf", 0.5423, 0.2399, 0.7068], ["O", 0.4257, 0.8841, 0.8596], ["Hf", 0.9831, 0.6166, 0.6535], ["O", 0.7183, 0.8286, 0.2672], ["Hf", 0.9916, 0.7508, 0.5012], ["O", 0.3325, 0.2434, 0.3685], ["O", 0.975, 0.8904, 0.5455], ["O", 0.832, 0.8231, 0.7105], ["O", 0.0697, 0.1976, 0.3688], ["Hf", 0.651, 0.4661, 0.576], ["Hf", 0.5819, 0.9946, 0.3919], ["O", 0.2858, 0.0654, 0.8617], ["O", 0.4005, 0.6032, 0.8417], ["Hf", 0.4143, 0.1157, 0.5776], ["Hf", 0.963, 0.4454, 0.5296], ["O", 0.3989, 0.5148, 0.3415], ["O", 0.239, 0.0695, 0.5236], ["Hf", 0.3761, 0.7505, 0.7978], ["O", 0.9198, 0.5584, 0.455], ["O", 0.533, 0.2992, 0.6252], ["Hf", 0.928, 0.1981, 0.4138], ["O", 0.3799, 0.1439, 0.7586], ["O", 0.9841, 0.6229, 0.5643], ["Hf", 0.267, 0.8607, 0.3983], ["O", 0.4186, 0.9399, 0.345], ["Hf", 0.735, 0.0746, 0.5391], ["O", 0.9131, 0.7763, 0.4264], ["O", 0.6926, 0.767, 0.6011], ["O", 0.8428, 0.9397, 0.8077], ["O", 0.7801, 0.0226, 0.3753], ["O", 0.3148, 0.894, 0.5846], ["O", 0.8215, 0.4815, 0.3491], ["Hf", 0.7499, 0.8314, 0.3495], ["O", 0.7381, 0.1562, 0.4589], ["O", 0.4368, 0.0858, 0.4409], ["O", 0.7515, 0.2909, 0.6961], ["Hf", 0.0859, 0.1114, 0.5423], ["O", 0.166, 0.6094, 0.7817], ["O", 0.2646, 0.0817, 0.6463], ["Hf", 0.1417, 0.0936, 0.335], ["O", 0.0098, 0.3934, 0.454], ["O", 0.7884, 0.593, 0.6398], ["O", 0.2934, 0.5148, 0.6331], ["O", 0.9046, 0.5506, 0.735], ["O", 0.4433, 0.7032, 0.5614], ["Be", 0.6928, 0.8224, 0.7951], ["O", 0.1954, 0.2749, 0.5966], ["O", 0.8975, 0.2645, 0.568], ["O", 0.4856, 0.8207, 0.6655], ["O", 0.1098, 0.2274, 0.842], ["O", 0.7131, 0.0632, 0.6254], ["O", 0.6676, 0.8986, 0.5028], ["O", 0.9224, 0.3396, 0.3529], ["O", 0.8109, 0.0844, 0.7191], ["Hf", 0.765, 0.3344, 0.7974], ["Hf", 0.8859, 0.85, 0.6285], ["Hf", 0.4939, 0.6598, 0.6468], ["O", 0.603, 0.2313, 0.8575], ["O", 0.0778, 0.0672, 0.7516], ["O", 0.0781, 0.737, 0.3622], ["O", 0.9626, 0.912, 0.3347], ["Hf", 0.4631, 0.5071, 0.778], ["Hf", 0.2682, 0.8982, 0.6716], ["O", 0.0583, 0.2936, 0.7081], ["Hf", 0.0224, 0.532, 0.3883], ["O", 0.5707, 0.1065, 0.5396], ["O", 0.8813, 0.2594, 0.812], ["O", 0.6553, 0.6657, 0.7989], ["Hf", 0.2997, 0.4572, 0.5454], ["O", 0.9433, 0.1145, 0.4932], ["O", 0.1762, 0.7911, 0.4811], ["Hf", 0.6056, 0.9918, 0.7041], ["O", 0.6884, 0.6036, 0.3391], ["Hf", 0.6186, 0.2424, 0.4643], ["O", 0.9897, 0.0546, 0.6264], ["Hf", 0.1753, 0.1871, 0.677], ["O", 0.8656, 0.4907, 0.8489], ["Be", 0.0196, 0.8376, 0.3754], ["Be", 0.9304, 0.8912, 0.7684], ["O", 0.3719, 0.601, 0.7338], ["Hf", 0.3168, 0.7605, 0.5285], ["Hf", 0.7589, 0.6208, 0.7373], ["Hf", 0.7458, 0.5836, 0.4205], ["O", 0.6506, 0.7002, 0.4271], ["O", 0.1815, 0.5548, 0.5343], ["O", 0.559, 0.816, 0.3594], ["Hf", 0.2656, 0.1939, 0.8114], ["O", 0.3449, 0.8927, 0.753], ["O", 0.5828, 0.3905, 0.4183], ["O", 0.0072, 0.4522, 0.6432], ["O", 0.4751, 0.0577, 0.6612], ["O", 0.129, 0.7794, 0.8729], ["O", 0.5724, 0.5698, 0.6972], ["O", 0.4188, 0.8372, 0.4509], ["O", 0.2269, 0.6366, 0.3881], ["O", 0.5022, 0.3487, 0.2622], ["O", 0.6531, 0.2051, 0.3714], ["O", 0.2337, 0.2855, 0.4893], ["O", 0.5828, 0.8555, 0.7725], ["O", 0.7489, 0.3841, 0.5303], ["Be", 0.7804, 0.3213, 0.3475], ["Hf", 0.3332, 0.1923, 0.4535], ["Hf", 0.4972, 0.4182, 0.338], ["O", 0.9391, 0.7625, 0.787], ["O", 0.2034, 0.122, 0.2545], ["Hf", 0.6068, 0.7069, 0.5145], ["Hf", 0.8775, 0.2424, 0.6587], ["O", 0.054, 0.8201, 0.6579], ["O", 0.6347, 0.4116, 0.7576], ["O", 0.4835, 0.2788, 0.5167], ["Hf", 0.9408, 0.135, 0.7843], ["Hf", 0.4089, 0.6493, 0.395], ["H", 0.4264, 0.2685, 0.246], ["H", 0.7566, 0.804, 0.2356], ["H", 0.1709, 0.0688, 0.2197], ["H", 0.7984, 0.5263, 0.319], ["H", 0.125, 0.2989, 0.8685], ["H", 0.5956, 0.2841, 0.8886], ["H", 0.1589, 0.8743, 0.8783], ["H", 0.424, 0.5986, 0.8817]]}, "definitions": "The barrier for holes is the channel's valence edge less the insulator's, and that for electrons is the insulator's conduction edge less the channel's. By our own rule, the glass's valence edge passes over one filled level for every 20 anions, which in oxides usually puts it 0.2 to 0.7 eV under the highest, and with nitrogen can put it further. Its conduction edge passes over up to as many empty levels that are spread over fewer than ten atoms.", "run_times": ["r²SCAN and HSE06 on the channel in our DFT code, 2 runs (3 to 12 atoms): 10 to 58 s each on 16 vCPUs (AMD EPYC).", "melt, quench and vibrations of the glass with PET-MAD, 6 runs (104 atoms): 2,281 to 2,843 s each on 4 vCPUs (AMD EPYC).", "r²SCAN relaxation of the glass in our DFT code, 6 runs (104 atoms): 133 to 531 s each on 16 vCPUs (AMD EPYC).", "levels of the glass in our DFT code, once with HSE06 and twice with dielectric-dependent PBE0, 6 runs (104 atoms): 481 to 760 s each on 16 vCPUs (AMD EPYC).", "melt and quench of the film with PET-MAD, 16 runs (131 atoms): 1,726 to 3,492 s each on 4 vCPUs (AMD EPYC).", "relaxation of the sheet on the film with PET-MAD and D3, 16 runs (167 atoms): 483 to 1,497 s each on 4 vCPUs (AMD EPYC).", "r²SCAN+rVV10 relaxation of the stack in our DFT code, 16 runs (167 atoms): 100 to 223 s each on 16 vCPUs (AMD EPYC, Intel Xeon)."]}